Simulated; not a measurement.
{"formula": "ZrSiO4", "space_group": "I4_1/amd", "property": "a dopant's or impurity's charge states, levels and formation energy", "of": {"defect": "B on Zr's site"}, "series": ["Guests on Zr's site in ZrSiO4 (I4_1/amd)", "B on Zr's site in different crystals"], "results": {"r²SCAN": {"method": {"name": "r²SCAN supercell at one k-point, searched from several starting structures in PBEsol, corrected for its size, and set against HSE06's band edges, with the energies of the states that are stable or nearly so from a larger supercell of 252 atoms", "program": "VASP 6.6.1 for the supercells and the alignment of the band edges, and our DFT code for the host's permittivities, gap in HSE06 and competing phases, with our own scripts for the search, the relaxations and the size correction", "known_error": "As it's run here, 23 levels of single acceptors were 0.20 eV from measured ones on average, or 48% of their mean depth, and mostly too deep. It gave no value for 1 more, which may be the harder ones. The tests of the method as it's run here weren't blind: the calculation, and our rules for which values count, were refined after results on those cases had been seen, though nothing was fitted to them. With earlier builds and no larger supercell, a blind test missed our pass mark on 15 acceptors, whose depths were 0.20 eV from measured ones on average (75% of the mean depth), and mostly too large. Localised holes have come out as much as 0.8 eV too deep, which for Zn in Ga₂O₃ was 108% of the measured depth. Formation energies were checked only for 8 interstitial 3d metals in Si, and were 0.43 eV (16%) from measured ones on average, and mostly too low.", "formation_energies": "They are VASP's, all lowered by 0.07 eV, which is our DFT code's difference from it on single points at a charge of −1, each with its own elements. That is because VASP's PAW files here are lighter."}, "values": {"host_band_gap_in_HSE06_eV": 6.45, "stable_charges": [3, 2, 0, -1], "further_charges_may_be_stable": true, "transition_levels": [{"charges": "+3/+2", "above_valence_band_eV": 0.58, "below_conduction_band_eV": 5.87}, {"charges": "+2/0", "above_valence_band_eV": null, "below_conduction_band_eV": null}, {"charges": "0/-1", "rests_on": "the carrier's orbital in the distorted cell without it, which avoids self-interaction", "above_valence_band_eV": 1.75, "below_conduction_band_eV": 4.7, "kind": "hole localised at the defect"}], "formation_energy_with_fermi_level_at_valence_band_top_eV": {"+3": 3.33, "+2": 3.92, "+1": 4.62, "0": 5.3, "-1": 7.05}, "formation_energy_with_fermi_level_in_mid_gap_eV": 3.83, "growth_for_these_energies": {"favours_the_defect": "most", "chemical_potentials_from_elements_at_0_K_eV": {"B": -4.7, "Zr": -9.29}, "in_equilibrium_with": ["O₂ gas at 1000 K and 1 bar", "solid B₂O₃ from the Materials Project", "solid SiO₂ from the Materials Project"]}, "unpaired_electrons": {"+3": 0, "+2": 1, "0": 1, "-1": 0}, "capture_of_a_carrier": {"charge_before": 0, "captures": "electron", "zero_phonon_line_eV": 4.7, "relaxation_energy_eV": 1.25, "mean_phonon_energy_meV": 81, "huang_rhys_factor": 15.4, "classical_barrier_to_nonradiative_capture_eV": 2.38, "emission_peak_if_radiative_eV": 3.45, "emission_width_at_300_K_eV": 0.78}}, "bader_charges": {"method": "Bader's partition of r²SCAN's density in our DFT code, on VASP's structures and spins, in units of e. They are usually much smaller than formal charges.", "by_the_cell's_charge": {"+3": {"guest": 2.45, "atom_that_it_replaces": 2.77, "nearest_neighbours": [{"element": "O", "count": 3, "mean_charge": -1.63, "in_the_perfect_crystal": -1.52}]}, "+2": {"guest": 2.45, "atom_that_it_replaces": 2.77, "nearest_neighbours": [{"element": "O", "count": 3, "mean_charge": -1.63, "in_the_perfect_crystal": -1.52}]}, "−1": {"guest": 2.45, "atom_that_it_replaces": 2.77, "nearest_neighbours": [{"element": "O", "count": 3, "mean_charge": -1.64, "in_the_perfect_crystal": -1.52}]}}}, "second_code": {"method": "Our DFT code repeated the stable states in r²SCAN as single points on VASP's structures and spins, with its own PAW files and its own energies of the elements. It then searched each for a lower electronic state, with the spin free and the atoms held. The structures, the band edges, any change in a larger supercell and any hydrogen-like estimate are taken from the first calculation, so those aren't checked. For a localised carrier only the closed shell at its structure was repeated, since its energy is taken from that.", "levels_above_valence_band": {"(+3/+2)": {"VASP_eV": 0.58, "dft_eV": 0.6, "difference_as_percent_of_the_gap": 0.2}, "(0/−1)": {"VASP_eV": 1.75, "dft_eV": 1.74, "difference_as_percent_of_the_gap": -0.2}}, "formation_energy_from_the_elements_in_mid_gap": {"VASP_eV": 8.49, "dft_eV": 8.42, "difference_as_percent": -0.8}, "search_by_charge": {"+3": "It found no state more than 0.05 eV lower.", "+2": "It found no state more than 0.05 eV lower.", "−1": "It found no state more than 0.05 eV lower."}}, "g0w0": {"method": "Our DFT code ran G₀W₀ from r²SCAN, without spin–orbit coupling, on the host's own cell, with a k-mesh of 3×3×3, and on the defect's closed shells, with the supercell's 96 sites and one k-point. A closed shell's quasiparticle gives the level with the atoms held, and our own code corrects that for the cell's size, taking its charge as a point. VASP's energy of the relaxation that follows is added where an electron leaves, and subtracted where one arrives. A level that takes several electrons at once is the mean of its steps. These levels weren't converged in the cell's size or checked against measurements, and a d or f level can depend strongly on the functional from which G₀W₀ starts.", "host's_gap_eV": 7.19, "levels": {"(+3/+2)": {"r²SCAN's_level_as_percent_of_HSE06's_gap": 9, "G₀W₀'s_level_above_its_valence_band_eV": 1.14, "as_percent_of_its_gap": 16, "steps": [{"from_charge": 3, "to_charge": 2, "G₀W₀'s_level_with_the_atoms_held_eV": 4.94, "r²SCAN's_relaxation_energy_eV": 3.94, "change_in_a_larger_supercell_eV": 0.13}]}}}}, "HSE06": {"method": {"name": "HSE06 supercell at one k-point, with the atoms relaxed from where r²SCAN left them after a search in PBEsol, and corrected for its size, with r²SCAN's changes of energy in a larger supercell of 252 atoms", "program": "Our DFT code, after the semilocal runs in VASP 6.6.1, with our own scripts for the search, the relaxations and the size correction", "known_error": "As it's run here, 22 levels of single acceptors were 0.12 eV from measured ones on average, or 29% of their mean depth. It gave no value for 2 more, which may be the harder ones. The tests of the method as it's run here weren't blind: the calculation, and our rules for which values count, were refined after results on those cases had been seen, though nothing was fitted to them. It usually binds a localised hole less deeply than the study in r²SCAN does."}, "values": {"host_band_gap_eV": 6.46, "stable_charges": [3, 2, 1, -1], "transition_levels": [{"charges": "+3/+2", "above_valence_band_eV": 0.6, "below_conduction_band_eV": 5.86}, {"charges": "+2/+1", "above_valence_band_eV": 0.87, "below_conduction_band_eV": 5.59}, {"charges": "+1/-1", "above_valence_band_eV": 1.32, "below_conduction_band_eV": 5.14}], "further_charges_may_be_stable": true}}, "DD-RSH-CAM": {"method": {"name": "DD-RSH-CAM supercell at one k-point, with the atoms relaxed from where r²SCAN left them after a search in PBEsol, and corrected for its size, with r²SCAN's changes of energy in a larger supercell of 252 atoms", "program": "Our DFT code, after the semilocal runs in VASP 6.6.1, with our own scripts for the search, the relaxations and the size correction", "known_error": "As it's run here, 20 levels of single acceptors were 0.53 eV from measured ones on average, or 122% of their mean depth, and mostly too deep. We count that as a miss. It gave no value for 4 more, which may be the harder ones. The tests of the method as it's run here weren't blind: the calculation, and our rules for which values count, were refined after results on those cases had been seen, though nothing was fitted to them. Localised holes have come out over 1 eV too deep, which for Li in MgO is over 150% of the measured depth."}, "values": {"host_band_gap_eV": 8.0, "stable_charges": [3, 2, 1, 0, -1], "transition_levels": [{"charges": "+3/+2", "above_valence_band_eV": 1.36, "below_conduction_band_eV": 6.64}, {"charges": "+2/+1", "above_valence_band_eV": 2.13, "below_conduction_band_eV": 5.87}, {"charges": "+1/0", "above_valence_band_eV": 2.2, "below_conduction_band_eV": 5.8}, {"charges": "0/-1", "above_valence_band_eV": 2.43, "below_conduction_band_eV": 5.56}], "capture_of_a_carrier": {"charge_before": 0, "captures": "electron", "zero_phonon_line_eV": 5.56, "relaxation_energy_eV": 1.64, "mean_phonon_energy_meV": 83, "huang_rhys_factor": 19.8, "classical_barrier_to_nonradiative_capture_eV": 2.34, "emission_peak_if_radiative_eV": 3.92, "emission_width_at_300_K_eV": 0.91}, "further_charges_may_be_stable": true}}}, "formation_energy_from_the_elements_in_mid_gap": {"about": "The guest comes from its element at 0 K, and any atom that it replaces returns to its own, so no compound limits their chemical potentials. The Fermi level is in the middle of HSE06's gap, and each method has its own lowest charge there. The elements have r²SCAN's structures and magnetic orders in each method, but for weak moments and moves worth under 0.05 eV, and any change that r²SCAN found in a larger supercell is added in each. Unless it's noted otherwise, the r²SCAN and rev-vdW-DF2 values are VASP's, shifted by our DFT code's difference from it on single points in r²SCAN. The HSE06 value comes from the same code and supercells as its levels, with no dispersion forces. The rev-vdW-DF2 value comes from single points in VASP on r²SCAN's structures and spins, at each charge within 0.5 eV of the lowest in r²SCAN. HSE06's and rev-vdW-DF2's formation energies haven't been checked against measurements. HSE06's value rests on elemental Zr, and a hybrid is poorly suited to a metal with partly filled d bands.", "r²SCAN": {"program": "VASP, shifted towards our DFT code", "charge": -1, "energy_eV": 8.42}, "HSE06": {"program": "our DFT code", "charge": -1, "energy_eV": 8.2, "by_charge_with_fermi_level_at_valence_band_top_eV": {"+3": 7.32, "+2": 7.92, "+1": 8.79, "−1": 11.43}}, "rev-vdW-DF2": {"program": "VASP, shifted towards our DFT code", "charge": -1, "energy_eV": 7.97}, "agreement": {"on_the_sign": "they agree", "spread_eV": 0.45, "spread_as_percent_of_the_mean_size": 5}}, "explaining_quantities": {"about": "These are for the first supercell, and the charges that came out stable, except those whose energy is only an estimate. Each functional relaxes from the last one's structure, and stops once it's predicted to gain under 8 meV more (16 in r²SCAN, after its first step), so distances may be a few hundredths of an Å off its own minimum, or still the last one's. One k-point can split bonds that should be equal, by as much as 6% for a soft centre in a narrow gap, and so a splitting of that size doesn't show a real distortion. A guest's move off its site may be false too. Orbitals are Kohn–Sham ones at the supercell's one k-point, which misses the band edges, and count from that functional's own valence-band top with no correction for the cell's charge, so they aren't transition levels. The nearest atoms needn't all be bonded.", "host_band_edges_on_r²SCAN's_structure_with_the_mean_potentials_aligned": {"r²SCAN": {"valence_band_top_eV": 0.0, "conduction_band_bottom_eV": 5.23}, "HSE06": {"valence_band_top_eV": -0.82, "conduction_band_bottom_eV": 5.63}}, "host_static_permittivity_in_r²SCAN_principal_values": [11.9, 12.6, 12.6], "r²SCAN": {"moments_and_shares": "within VASP's atomic spheres", "nearest_atoms_of_the_replaced_atom_Å": {"O": [2.13, 2.13, 2.13, 2.13, 2.28, 2.28, 2.28, 2.28]}, "by_charge": {"+3": {"nearest_atoms_Å": {"O": [1.38, 1.4, 1.42, 2.55, 2.62], "Zr": [2.74], "Si": [2.77, 2.82]}, "guest_off_its_site_Å": 1.44, "largest_move_of_a_host_atom_Å": 1.85, "the_cell's_moment_μB": 0, "highest_filled_orbital": {"eV": 0.0, "percent_on_the_guest": 0}, "lowest_empty_orbital": {"eV": 3.36, "percent_on_the_guest": 0}}, "+2": {"nearest_atoms_Å": {"O": [1.38, 1.4, 1.41, 2.61, 2.72, 2.82], "Zr": [2.72], "Si": [2.76]}, "guest_off_its_site_Å": 1.46, "largest_move_of_a_host_atom_Å": 1.34, "the_cell's_moment_μB": 1, "moment_on_the_guest_μB": 0.0, "highest_filled_orbital": {"eV": 0.26, "percent_on_the_guest": 0}, "lowest_empty_orbital": {"eV": 1.58, "percent_on_the_guest": 0}}, "0": {"nearest_atoms_Å": {"O": [1.38, 1.39, 1.41, 2.62, 2.93], "Zr": [2.74], "Si": [2.77, 2.82]}, "largest_move_of_a_host_atom_Å": 0.33, "percent_of_the_trapped_carrier_on_the_guest": 0}, "-1": {"nearest_atoms_Å": {"O": [1.38, 1.39, 1.41, 2.63, 2.94], "Zr": [2.76], "Si": [2.76, 2.83]}, "guest_off_its_site_Å": 1.42, "largest_move_of_a_host_atom_Å": 0.33, "the_cell's_moment_μB": 0, "highest_filled_orbital": {"eV": 0.35, "percent_on_the_guest": 0}, "lowest_empty_orbital": {"eV": 5.11, "percent_on_the_guest": 0}}}}, "HSE06": {"moments_and_shares": "Hirshfeld's and Voronoi's, in our DFT code", "nearest_atoms_of_the_replaced_atom_Å": {"O": [2.14, 2.14, 2.14, 2.14, 2.27, 2.27, 2.27, 2.27]}, "by_charge": {"+3": {"nearest_atoms_Å": {"O": [1.38, 1.39, 1.4, 2.61, 2.62], "Zr": [2.73], "Si": [2.77, 2.81]}, "guest_off_its_site_Å": 1.46, "largest_move_of_a_host_atom_Å": 1.88, "the_cell's_moment_μB": 0, "highest_filled_orbital": {"eV": 0.03, "percent_on_the_guest": 0}, "lowest_empty_orbital": {"eV": 5.45, "percent_on_the_guest": 1}}, "+2": {"nearest_atoms_Å": {"O": [1.37, 1.39, 1.4, 2.59, 2.75], "Zr": [2.7], "Si": [2.75, 2.81]}, "guest_off_its_site_Å": 1.49, "largest_move_of_a_host_atom_Å": 1.39, "the_cell's_moment_μB": 1, "moment_on_the_guest_μB": 0.0, "highest_filled_orbital": {"eV": 0.33, "percent_on_the_guest": 0}, "lowest_empty_orbital": {"eV": 3.34, "percent_on_the_guest": 0}}, "+1": {"nearest_atoms_Å": {"O": [1.38, 1.39, 1.4, 2.6, 2.94], "Zr": [2.73], "Si": [2.76, 2.82]}, "guest_off_its_site_Å": 1.46, "largest_move_of_a_host_atom_Å": 0.92, "the_cell's_moment_μB": 0, "highest_filled_orbital": {"eV": 0.29, "percent_on_the_guest": 0}, "lowest_empty_orbital": {"eV": 5.66, "percent_on_the_guest": 0}}, "-1": {"nearest_atoms_Å": {"O": [1.38, 1.39, 1.4, 2.63, 2.97], "Zr": [2.74], "Si": [2.76, 2.82]}, "guest_off_its_site_Å": 1.44, "largest_move_of_a_host_atom_Å": 0.35, "the_cell's_moment_μB": 0, "highest_filled_orbital": {"eV": 0.32, "percent_on_the_guest": 0}, "lowest_empty_orbital": {"eV": 6.35, "percent_on_the_guest": 1}}}}, "DD-RSH-CAM": {"moments_and_shares": "Hirshfeld's and Voronoi's, in our DFT code", "nearest_atoms_of_the_replaced_atom_Å": {"O": [2.14, 2.14, 2.14, 2.14, 2.27, 2.27, 2.27, 2.27]}, "by_charge": {"+3": {"nearest_atoms_Å": {"O": [1.37, 1.39, 1.39, 2.6, 2.66], "Zr": [2.73], "Si": [2.77, 2.8]}, "guest_off_its_site_Å": 1.48, "largest_move_of_a_host_atom_Å": 1.92, "the_cell's_moment_μB": 0, "highest_filled_orbital": {"eV": 0.03, "percent_on_the_guest": 0}, "lowest_empty_orbital": {"eV": 7.25, "percent_on_the_guest": 0}}, "+2": {"nearest_atoms_Å": {"O": [1.36, 1.38, 1.39, 2.58, 2.79], "Zr": [2.7], "Si": [2.75, 2.8]}, "guest_off_its_site_Å": 1.51, "largest_move_of_a_host_atom_Å": 1.44, "the_cell's_moment_μB": 1, "moment_on_the_guest_μB": 0.0, "highest_filled_orbital": {"eV": 0.35, "percent_on_the_guest": 0}, "lowest_empty_orbital": {"eV": 5.67, "percent_on_the_guest": 0}}, "+1": {"nearest_atoms_Å": {"O": [1.37, 1.38, 1.39, 2.58, 2.95], "Zr": [2.72], "Si": [2.76, 2.8]}, "guest_off_its_site_Å": 1.48, "largest_move_of_a_host_atom_Å": 0.96, "the_cell's_moment_μB": 0, "highest_filled_orbital": {"eV": 0.33, "percent_on_the_guest": 0}, "lowest_empty_orbital": {"eV": 7.56, "percent_on_the_guest": 0}}, "0": {"nearest_atoms_Å": {"O": [1.37, 1.38, 1.39, 2.61, 2.98], "Zr": [2.73], "Si": [2.76, 2.8]}, "guest_off_its_site_Å": 1.48, "largest_move_of_a_host_atom_Å": 0.36, "the_cell's_moment_μB": 1, "moment_on_the_guest_μB": 0.0, "highest_filled_orbital": {"eV": 0.29, "percent_on_the_guest": 0}, "lowest_empty_orbital": {"eV": 4.43, "percent_on_the_guest": 0}}, "-1": {"nearest_atoms_Å": {"O": [1.37, 1.38, 1.39, 2.62, 2.97], "Zr": [2.74], "Si": [2.76, 2.81]}, "guest_off_its_site_Å": 1.46, "largest_move_of_a_host_atom_Å": 0.37, "the_cell's_moment_μB": 0, "highest_filled_orbital": {"eV": 0.34, "percent_on_the_guest": 0}, "lowest_empty_orbital": {"eV": 7.85, "percent_on_the_guest": 1}}}}}, "structure": {"host": {"relaxed_in": "r²SCAN", "relaxed_by": "our DFT code", "origin_choice": 2, "cell": {"a": 6.623, "c": 5.988}, "sites": [["Zr", "4a", 0, 0.75, 0.125], ["Si", "4b", 0, 0.25, 0.375], ["O", "16h", 0, 0.066, 0.1958]], "starting_structure": "a measured one from the Crystallography Open Database"}, "defect_in_r²SCAN": {"supercell_vectors_Å": [[6.623, -6.623, 5.988], [6.623, 6.623, 5.988], [-6.623, -6.623, 5.988]], "the_16_nearest_atoms_from_the_guest_by_charge_Å": {"+3": [["O", -0.77, -1.15, -0.09], ["O", 0.91, 0.56, -0.9], ["O", 0.12, 0.65, 1.25], ["O", -1.75, 1.49, -1.12], ["O", 2.22, -1.29, 0.52], ["Zr", 2.41, 0.81, 1.02], ["Si", -1.12, 0.78, 2.41], ["Si", -1.02, -2.44, 0.96], ["O", -1.07, -0.57, -2.65], ["O", -2.4, 0.81, 1.49], ["Si", 2.18, 0.72, -2.01], ["O", 1.04, -2.51, -1.64], ["O", 0.17, -2.51, 2.04], ["O", -3.09, 0.9, -1.06], ["Zr", -1.04, -2.49, -2.12], ["Si", 2.26, -2.52, -0.57]], "+2": [["O", -0.78, -1.13, -0.08], ["O", 0.93, 0.53, -0.9], ["O", 0.12, 0.66, 1.25], ["O", 2.2, -1.3, 0.52], ["O", -1.21, 2.1, -1.23], ["Zr", 2.4, 0.8, 1.02], ["Si", -1.12, 0.74, 2.41], ["O", -1.09, -0.49, -2.56], ["Si", -1.04, -2.45, 0.95], ["O", -2.41, 0.77, 1.53], ["Si", 2.19, 0.71, -2.02], ["O", 1.03, -2.5, -1.65], ["O", 0.14, -2.57, 2.03], ["Zr", -1.07, -2.45, -2.12], ["Si", 2.25, -2.52, -0.57], ["O", -3.3, 0.78, -0.98]], "0": [["O", 1.14, 0.77, 0.11], ["O", -0.56, -0.89, 0.91], ["O", -0.61, -0.14, -1.27], ["O", 1.28, -2.23, -0.5], ["Zr", -0.81, -2.42, -1.01], ["Si", -0.78, 1.11, -2.41], ["Si", 2.46, 1.02, -0.93], ["O", 0.53, 1.07, 2.68], ["O", -0.79, 2.41, -1.55], ["Si", -0.73, -2.14, 2.04], ["O", -2.89, 0.98, 0.07], ["O", 2.5, -1.04, 1.66], ["O", 2.51, -0.18, -2.01], ["Zr", 2.45, 1.04, 2.16], ["Si", 2.51, -2.26, 0.59], ["O", -0.79, 3.23, 0.96]], "-1": [["O", 1.15, 0.76, 0.1], ["O", -0.54, -0.9, 0.91], ["O", -0.61, -0.15, -1.26], ["O", 1.3, -2.24, -0.5], ["Zr", -0.8, -2.44, -1.01], ["Si", -0.76, 1.09, -2.42], ["Si", 2.47, 1.0, -0.93], ["O", 0.57, 1.05, 2.69], ["O", -0.75, 2.39, -1.56], ["Si", -0.72, -2.16, 2.03], ["O", -2.97, 1.0, 0.18], ["O", 2.52, -1.06, 1.65], ["O", 2.53, -0.2, -2.01], ["O", -0.75, 3.22, 0.96], ["Si", 2.53, -2.28, 0.58], ["Zr", 2.5, 1.03, 2.16]]}}}, "notes": {"on all the methods": ["Charges from +3 to −1 were calculated, in a supercell of 96 atoms whose images lie 11.1 Å apart. There, at one mean-value k-point, away from Γ, VASP relaxed 81 defect structures with PBEsol, and then, with r²SCAN, the best at each charge that the defect held. A relaxation stops, often at its first step in the second functional, once it is predicted to gain under 4 meV more in the first or 8 meV in the second (16 after its first step), and that gain is counted. One that runs out of steps may have up to 50 meV left. The size correction (after Kumagai and Oba) uses a static permittivity of 11.9 to 12.6 by axis. Of the structures in PBEsol, 52 began from random distortions, at charges of +3, +2, +1, 0 and −1, and nine of these came to no usable end. Where PBEsol left other forms near the best there, the lowest few were relaxed in r²SCAN too. Last, two in PBEsol began from the best structure of a nearby charge. That stage found no clearly lower state that is counted.", "Only the nearest neighbours are listed, so longer bonds may be left out.", "Every value leaves out spin–orbit coupling, which in r²SCAN hardly changes the host's gap.", "The host was relaxed with its symmetry kept. On a coarser k-mesh that both codes took, VASP's gap with the supercell's PAW files differs from our DFT code's in HSE06 by +0.007 eV (+0.1%), and in DD-RSH-CAM by +0.024 eV (+0.3%).", "DD-RSH-CAM's share of exact exchange comes from the electronic permittivity in r²SCAN, and wasn't made self-consistent. Fitted to the screening in the random-phase approximation on r²SCAN's bands, its inverse range is 1.47 Å⁻¹.", "The search can still miss a lower structure. In 91 settled defects of a random sample, twelve further random starting structures at each charge that they held lowered the least energy at some Fermi level by over 0.1 eV in 11, in r²SCAN's first supercell. The median of those falls was 0.4 eV (17% of the gap), and the largest 1.9 eV. Counting unstable charges too, 27 of 424 states fell by over 0.1 eV. This record's values include no such further random structures.", "To scale any error here, 0.1 eV is 1.6% of this crystal's gap in HSE06. The tests and other runs of ours that the methods' notes cite mostly used earlier builds of the programs."], "on r²SCAN": ["Aligned by the mean electrostatic potential, HSE06's valence-band top lies 0.82 eV below r²SCAN's, and its conduction-band bottom 0.40 eV above r²SCAN's, whose gap is 5.23 eV with the supercell's settings. Unless it is said below, a deep level stays put while those edges move, so its depth changes by that edge's shift.", "With r²SCAN, VASP also relaxed the states that are stable or nearly so in a larger supercell, of 252 atoms whose images lie 14.5 Å apart, and corrected them likewise. That changed their energies by +0.07 eV at +3, +0.20 eV at +2, +0.03 eV at +1, +0.07 eV at 0 with the hole trapped and +0.11 eV at −1. The results include those changes, while the structures and the relaxation that follows a capture are the first cell's. Any other charge takes the change of the nearest one that was repeated without a trapped carrier. Counting from the valence-band top, the first cell alone gave (+3/+2) at 0.45 eV; (+2/0) unsettled at 0.76 eV; (0/−1) at 1.70 eV. A still larger cell might move (+3/+2) and the formation energy by up to as much again, either way.", "The level (+2/0) isn't settled, since if the localised hole comes out too deep, it comes out too near the valence band. The crossing (+2/−1) doesn't depend on that, and lies 1.05 eV above the valence-band top. At the level (0/−1) the hole is localised on a single O (one with 1 Si and 1 Zr neighbours). Its energy is taken from the orbital that it empties, in the distorted cell with that orbital filled, since r²SCAN would spread it out, and moves with the valence-band top from r²SCAN to HSE06.", "At a charge of −1, it has 3 O at 1.38 to 1.41 Å, where Zr had 8 O at 2.14 to 2.27 Å (of which 5 O are now 2.94 to 3.57 Å away), and lies 1.4 Å off the site. At a charge of +2, with one unpaired electron and 64% of the atoms' spin on one O, it has 3 O at 1.38 to 1.41 Å, where Zr had 8 O at 2.14 to 2.27 Å (of which 5 O are now 2.72 to 3.55 Å away), and lies 1.5 Å off the site, and one O atom has moved 1.3 Å off its site, and two O have formed a bond of 1.38 Å. At a charge of 0 the defect has the localised hole. 83% of its orbital is on one O. The O's bond to Si, of 1.59 Å, lengthens by 0.08 Å, and its bond to Zr, of 2.09 Å, lengthens by 0.29 Å. The O moves 0.23 Å relative to those neighbours.", "At a charge of +1 it or the atoms near it can rearrange, but the best such structure that was found misses being stable by 0.02 eV where it comes nearest: it has 3 O at 1.40 Å, where Zr had 8 O at 2.14 to 2.27 Å (of which 5 O are now 2.93 to 3.67 Å away), and lies 1.4 Å off the site, and one O atom has moved 0.9 Å off its site, and two O have formed a bond of 1.49 Å.", "At a charge of 0 the defect can capture an electron from the conduction-band bottom, which frees 4.70 eV. The atoms then move, by 2.0 amu^½ Å in mass-weighted distance, and give 1.25 eV to phonons, so the emission peaks at 3.45 eV. Of that relaxation, 0.34 eV is the correction for the cell's size, mostly for the ions' polarisation beyond it. The motion and its forces are only those within the cell. By the forces that set off that motion, the phonons' mean energy is 81 meV, and so the Huang–Rhys factor is 15. That makes the band 0.75 eV wide at half its height in the cold, and 0.78 eV at 300 K. The two states' parabolas cross 2.4 eV up, which is the classical barrier to capture without light. Any error in HSE06's gap passes into these energies. Stiff modes rule the phonons' mean energy, so the Huang–Rhys factor is a lower bound. The electron is taken from its band's edge, though by this method it first traps itself in this crystal, by 0.57 eV, which would lower the zero-phonon line by as much. In our tests of an earlier version of this method in GaN, emission peaks were 0.15 to 0.9 eV too low, or 4 to 26% of its gap.", "By this method a hole also traps itself in the perfect crystal, by 0.32 eV, so no more than the rest of its depth binds it to the defect.", "These numbers aren't settled, and are only for information. Counted from the valence-band top, the runs put the level (+2/0) at 0.69 eV.", "O₂ is taken as no richer than at 1000 K and 1 bar, and all else is at 0 K.", "The level (+3/+2) lies inside r²SCAN's own valence band, and would leave the gap if it moved with that edge to HSE06's. HSE06 often makes so wide a gap too narrow, by a few tenths of an eV or, in the widest, by over 2 eV, so levels may lie further from one edge or both than is given, and one just inside the true gap may be missed. The edges' error also passes into the formation energies of charged states, and of those with a shallow or localised carrier.", "At a charge of +3 or +2, some of the holes are in a bond between the host's own O atoms. In r²SCAN the lowest such bond that we found in the perfect crystal, calculated likewise, has its own level (+2/0) 0.14 eV below the valence-band top. The perfect crystal wasn't tried with several such bonds, which may attract each other, so a level at which a second one forms may still be the host's.", "The chemical potentials rest on energies at 0 K in r²SCAN, by our DFT code, of the elements, the host and any competing phases, each relaxed within its symmetry and searched for lower magnetic states in small cells. Those phases were picked from lists of known and predicted crystals by earlier calculations and learned potentials' estimates, so one may have been missed. Unmeasured cells that seem to be only the host with a little of the guest weren't counted.", "Between the charges +3 and +2 this B's Bader charge changes by only 0.01 e, so the carriers that make that difference probably lie mostly on the host's atoms.", "Between the charges +2 and −1 this B's Bader charge changes by only 0.01 e, so the carriers that make that difference probably lie mostly on the host's atoms.", "This B has no valence electron left to give once the defect's charge is −1, so at +3 the further holes are on the host's atoms."], "on HSE06": ["Our DFT code then relaxed the perfect cell and six of the defect's structures in HSE06, on the same lattice. The perfect cell's atoms moved by up to 0.01 Å, which gained 0.01 eV, and the defect's structures were given the same moves beforehand. The valence-band top and the gap of 6.46 eV are HSE06's by our DFT code for the crystal's own cell, whose atoms were relaxed likewise, but on a k-mesh and with its symmetry kept. That widened the gap by 0.01 eV.", "At each structure's end our DFT code searched for a lower electronic state, with the net spin free. The atoms were held in that search, so it can miss a state that is lower only once they have moved. For the states that count it found none more than 0.03 eV lower.", "With r²SCAN, VASP also relaxed the states that are stable or nearly so in a larger supercell, of 252 atoms whose images lie 14.5 Å apart, and corrected them likewise. That changed their energies by +0.07 eV at +3, +0.20 eV at +2, +0.03 eV at +1, +0.07 eV at 0 and +0.11 eV at −1. HSE06 wasn't run in that cell, and its energies at those charges are given the same changes. A still larger cell might move a level by up to as much again, either way. Any other charge takes the change of the nearest one that was repeated without a trapped carrier. Where its own hole is spread and not trapped, that state takes the change of the one without it.", "As the Fermi level rises through the gap, the defect's charge goes from +3 to +2, then +1, then −1. (+3/+2) lies 0.60 eV above the valence-band top and 5.86 eV below the conduction-band bottom. (+2/+1) lies 0.87 eV above the valence-band top and 5.59 eV below the conduction-band bottom. (+1/−1) lies 1.32 eV above the valence-band top and 5.14 eV below the conduction-band bottom. It takes more than one electron at once (negative U), and there the charge 0 lies 0.11 eV higher.", "Counting from the valence-band top, the study from r²SCAN's energies, in HSE06's gap of 6.45 eV on r²SCAN's structure, has (+3/+2) at 0.58 eV; (+2/0) unsettled at 0.69 eV; (0/−1) at 1.75 eV. That study's energy at a charge of 0 isn't plain r²SCAN's, whose self-interaction tends to spread a carrier. The trapped hole's energy is taken from its orbital, as calculated in the same structure without that carrier.", "At a charge of −1, it has 3 O at 1.38 to 1.40 Å, where Zr had 8 O at 2.14 to 2.27 Å (of which 5 O are now 2.97 to 3.60 Å away), and lies 1.4 Å off the site. At a charge of +1, it has 3 O at 1.39 Å, where Zr had 8 O at 2.14 to 2.27 Å (of which 5 O are now 2.94 to 3.70 Å away), and lies 1.5 Å off the site, and one O atom has moved 0.9 Å off its site, and two O have formed a bond of 1.46 Å. At a charge of +2, with one unpaired electron and 66% of the atoms' spin on one O, it has 3 O at 1.37 to 1.40 Å, where Zr had 8 O at 2.14 to 2.27 Å (of which 5 O are now 2.75 to 3.61 Å away), and lies 1.5 Å off the site, and one O atom has moved 1.4 Å off its site, and two O have formed a bond of 1.32 Å. At a charge of +3, it has 3 O at 1.38 to 1.40 Å, where Zr had 8 O at 2.14 to 2.27 Å (of which 5 O are now 2.62 to 3.47 Å away), and lies 1.5 Å off the site, and one O atom has moved 1.9 Å off its site, and two O have formed a bond of 1.41 Å.", "The defect's own relaxation in HSE06 gained 0.08 eV at +3, 0.11 eV at +2, 0.05 eV at +1, 0.03 eV at 0 and 0.02 eV at −1. With self-interaction taken out, the study in r²SCAN traps a hole 1.75 eV from the valence-band top, at a charge of 0. Methods can differ by half an eV or more on such a carrier, even on one structure.", "The following capture's numbers are only for information, and aren't settled, since one of its two states isn't counted as stable. At a charge of 0 the defect can capture an electron from the conduction-band bottom, which frees 5.25 eV. Of that relaxation, 0.35 eV is the correction for the cell's size, mostly for the ions' polarisation beyond it. The motion and its forces are only those within the cell. By the forces that set off that motion, the phonons' mean energy is 82 meV, and so the Huang–Rhys factor is 18. That makes the band 0.81 eV wide at half its height in the cold, and 0.85 eV at 300 K. The two states' parabolas cross 2.5 eV up, which is the classical barrier to capture without light. Any error in HSE06's gap passes into these energies. This capture is at the level (0/−1), 1.21 eV above the valence-band top and 5.25 eV below the conduction-band bottom. That isn't among the levels above, since the state at a charge of 0 misses being stable by 0.11 eV where it comes nearest. In that state, with one unpaired electron and 82% of the atoms' spin on one O, it has 3 O at 1.38 to 1.40 Å, where Zr had 8 O at 2.14 to 2.27 Å (of which 5 O are now 2.96 to 3.62 Å away), and lies 1.5 Å off the site.", "HSE06 often makes so wide a gap too narrow, by a few tenths of an eV or, in the widest, by over 2 eV, so levels may lie further from one edge or both than is given, and one just inside the true gap may be missed.", "The search didn't go past a charge of +3, at which two O are bonded to each other. Such a state can often take a further hole, so a higher charge may be stable.", "The search can miss holes that are trapped on separate anions, and the hybrid was given a further start for them only where its notes say so, on one choice of atoms. So a state with several holes may lie lower than any here, by some tenths of an eV or more, which would move or add levels on the valence band's side.", "At a charge of +3, some of the holes are in a bond between the host's own O atoms. In HSE06 the lowest such bond that we found in the perfect crystal, calculated likewise, has its own level (+2/0) 0.01 eV below the valence-band top. To move two of the defect's holes into one far away would cost 1.49 eV at +3. The perfect crystal wasn't tried with several such bonds, which may attract each other, so a level at which a second one forms may still be the host's.", "This B has no valence electron left to give once the defect's charge is −1, so at +1 and +3 the further holes are on the host's atoms."], "on DD-RSH-CAM": ["Our DFT code then relaxed the perfect cell and six of the defect's structures in DD-RSH-CAM, on the same lattice. The perfect cell's atoms moved by up to 0.01 Å, which gained 0.12 eV, and the defect's structures were given the same moves beforehand. The valence-band top and the gap of 8.00 eV are DD-RSH-CAM's by our DFT code for the crystal's own cell, whose atoms were relaxed likewise, but on a k-mesh and with its symmetry kept. That narrowed the gap by 0.01 eV. DD-RSH-CAM's share of exact exchange falls from 100% at short range to 26% at long range, which is the inverse of the crystal's electronic permittivity, and is half way between at 0.3 Å. Where a band edge is made of d levels whose shell isn't full, DD-RSH-CAM's gap can be far too wide: by 1 to 3 eV in the monoxides from MnO to NiO (Liu et al., 2020, J. Phys.: Condens. Matter 32, 015502). In our tests it is 0.7 eV too wide in TiO₂, whose shell is empty, and in LiCoO₂, whose cobalt has no moment, it is 6.5 eV where HSE06 gives 4.2.", "At each structure's end our DFT code searched for a lower electronic state, with the net spin free. The atoms were held in that search, so it can miss a state that is lower only once they have moved. For the states that count it found none more than 0.03 eV lower.", "With r²SCAN, VASP also relaxed the states that are stable or nearly so in a larger supercell, of 252 atoms whose images lie 14.5 Å apart, and corrected them likewise. That changed their energies by +0.07 eV at +3, +0.20 eV at +2, +0.03 eV at +1, +0.07 eV at 0 and +0.11 eV at −1. DD-RSH-CAM wasn't run in that cell, and its energies at those charges are given the same changes. A still larger cell might move a level by up to as much again, either way. Any other charge takes the change of the nearest one that was repeated without a trapped carrier. Where its own hole is spread and not trapped, that state takes the change of the one without it.", "As the Fermi level rises through the gap, the defect's charge goes from +3 to +2, then +1, then 0, then −1. (+3/+2) lies 1.36 eV above the valence-band top and 6.64 eV below the conduction-band bottom. (+2/+1) lies 2.13 eV above the valence-band top and 5.87 eV below the conduction-band bottom. (+1/0) lies 2.20 eV above the valence-band top and 5.80 eV below the conduction-band bottom. (0/−1) lies 2.43 eV above the valence-band top and 5.56 eV below the conduction-band bottom.", "Counting from the valence-band top, the study from r²SCAN's energies, in HSE06's gap of 6.4 eV, has (+3/+2) at 0.58 eV; (+2/0) unsettled at 0.69 eV; (0/−1) at 1.75 eV. That puts (+3/+2) 5.87 eV and (0/−1) 4.70 eV below HSE06's conduction-band bottom. That study's energy at a charge of 0 isn't plain r²SCAN's, whose self-interaction tends to spread a carrier. The trapped hole's energy is taken from its orbital, as calculated in the same structure without that carrier.", "At a charge of −1, it has 3 O at 1.38 Å, where Zr had 8 O at 2.15 to 2.27 Å (of which 5 O are now 2.97 to 3.62 Å away), and lies 1.5 Å off the site. At a charge of 0, with one unpaired electron and 87% of the atoms' spin on one O, it has 3 O at 1.38 Å, where Zr had 8 O at 2.15 to 2.27 Å (of which 5 O are now 2.98 to 3.64 Å away), and lies 1.5 Å off the site. At a charge of +1, it has 3 O at 1.38 Å, where Zr had 8 O at 2.15 to 2.27 Å (of which 5 O are now 2.95 to 3.73 Å away), and lies 1.5 Å off the site, and one O atom has moved 1.0 Å off its site, and two O have formed a bond of 1.43 Å. At a charge of +2, with one unpaired electron and 71% of the atoms' spin on one O, it has 3 O at 1.36 to 1.39 Å, where Zr had 8 O at 2.15 to 2.27 Å (of which 5 O are now 2.79 to 3.67 Å away), and lies 1.5 Å off the site, and one O atom has moved 1.4 Å off its site, and two O have formed a bond of 1.30 Å. At a charge of +3, it has 3 O at 1.38 Å, where Zr had 8 O at 2.15 to 2.27 Å (of which 5 O are now 2.66 to 3.51 Å away), and lies 1.5 Å off the site, and one O atom has moved 1.9 Å off its site, and two O have formed a bond of 1.39 Å.", "The defect's own relaxation in DD-RSH-CAM gained 0.25 eV at +3, 0.28 eV at +2, 0.18 eV at +1, 0.10 eV at 0 and 0.11 eV at −1. With self-interaction taken out, the study in r²SCAN traps a hole 1.75 eV from the valence-band top, at a charge of 0. Methods can differ by half an eV or more on such a carrier, even on one structure.", "At a charge of 0 the defect can capture an electron from the conduction-band bottom, which frees 5.56 eV. The atoms then move, by 2.1 amu^½ Å in mass-weighted distance, and give 1.64 eV to phonons, so the emission peaks at 3.92 eV. Of that relaxation, 0.36 eV is the correction for the cell's size, mostly for the ions' polarisation beyond it. The motion and its forces are only those within the cell. By the forces that set off that motion, the phonons' mean energy is 83 meV, and so the Huang–Rhys factor is 20. That makes the band 0.87 eV wide at half its height in the cold, and 0.91 eV at 300 K. The two states' parabolas cross 2.3 eV up, which is the classical barrier to capture without light. Any error in DD-RSH-CAM's gap passes into these energies. Stiff modes rule the phonons' mean energy, so the Huang–Rhys factor is a lower bound. This hybrid's light, as it's calculated here, wasn't checked against measurement.", "The charges +1 and 0 are stable by 0.11 eV at most, which is within this method's error, so they may not all be stable.", "The search didn't go past a charge of +3, at which two O are bonded to each other. Such a state can often take a further hole, so a higher charge may be stable.", "The search can miss holes that are trapped on separate anions, and the hybrid was given a further start for them only where its notes say so, on one choice of atoms. So a state with several holes may lie lower than any here, by some tenths of an eV or more, which would move or add levels on the valence band's side.", "At a charge of +3, some of the holes are in a bond between the host's own O atoms. In DD-RSH-CAM the lowest such bond that we found in the perfect crystal, calculated likewise, has its own level (+2/0) 1.01 eV above the valence-band top. To move two of the defect's holes into one far away would cost 1.47 eV at +3. The perfect crystal wasn't tried with several such bonds, which may attract each other, so a level at which a second one forms may still be the host's.", "This B has no valence electron left to give once the defect's charge is −1, so at +1 and +3 the further holes are on the host's atoms."]}, "run_times": ["HSE06 single point, with a search for lower states, in our DFT code, 2 runs (96 atoms): 213 to 880 s each on 8 vCPUs (AMD EPYC, Intel Xeon).", "HSE06 relaxation, with a search for lower states, in our DFT code, 7 runs (96 atoms): 360 to 2,200 s each on 8 vCPUs (AMD EPYC, Intel Xeon).", "HSE06 band edges of the host in our DFT code (12 atoms): 14 s on 16 vCPUs (AMD EPYC).", "HSE06 relaxation of the host's own cell in our DFT code (12 atoms): 37 s on 8 vCPUs (Intel Xeon).", "HSE06 band edges of the host in our DFT code (12 atoms): 145 s on 8 vCPUs (Intel Xeon).", "DD-RSH-CAM single point, with a search for lower states, in our DFT code, 2 runs (96 atoms): 937 to 1,802 s each on 8 vCPUs (Intel Xeon).", "DD-RSH-CAM relaxation, with a search for lower states, in our DFT code, 7 runs (96 atoms): 824 to 3,572 s each on 8 vCPUs (AMD EPYC, Intel Xeon).", "DD-RSH-CAM band edges of the host in our DFT code (12 atoms): 18 s on 16 vCPUs (AMD EPYC).", "DD-RSH-CAM relaxation of the host's own cell in our DFT code (12 atoms): 68 s on 8 vCPUs (AMD EPYC).", "DD-RSH-CAM band edges of the host in our DFT code (12 atoms): 216 s on 8 vCPUs (Intel Xeon).", "HSE06 single point of a reference in our DFT code, 2 runs (2 to 12 atoms): 20 to 41 s each on 8 vCPUs (AMD EPYC).", "r²SCAN single point, with a search for lower states, in our DFT code, 5 runs (96 atoms): 82 to 137 s each on 8 vCPUs (AMD EPYC, Intel Xeon).", "r²SCAN single point of a reference in our DFT code, 2 runs (2 to 12 atoms): 4 to 8 s each on 8 vCPUs (AMD EPYC).", "G₀W₀ of the host in our DFT code (12 atoms): 8 s on 16 vCPUs (AMD EPYC).", "G₀W₀ of a doped supercell in our DFT code (96 atoms): 77 s on 16 vCPUs (AMD EPYC)."]}